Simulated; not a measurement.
{"formula": "V4Mo2C3As3", "space_group": "C2/c", "property": "orbital make-up of the electronic states", "method": {"name": "r²SCAN, with Löwdin's projections of the states", "program": "our DFT code", "known_error": "In our tests on 61 crystals, our DFT code and VASP agreed within 0.05 eV on a centre and 1 point on a share nine times in ten, but another choice of orbitals often changes a share by 10 to 60% of itself, and typically moves a centre by 0.1 eV, or by 0.3 for an early metal's d and 0.7 for a metal's p."}, "notes": ["Our DFT code projects the states on free atoms' orbitals, made orthogonal by Löwdin's method, and our own script averages over energy, so counts and shares are approximate.", "A shell's centre is the mean energy of the middle 80% of its filled states, over all its element's atoms, and its marks are the means around their 10% and 90% points. Its count includes its share of the bonds, so a formally empty shell has one too.", "Energies are from the Fermi level, and states are counted down to −17 eV. A shell may have gaps between its marks, so its centre is a mean and needn't be a level. Weight in a distant band can pull a mark far out, and the centre too.", "Densities of states are of both spins, and are converged to about 5%, except beside narrow peaks and in dips. Those at the Fermi level are averaged over about 0.1 eV, so beside a steep edge they take in its tail.", "The rest of the states lies in shells that aren't named, such as most elements' outer s, or in no orbital, as between the atoms. Most metals' empty p shells aren't projected on, so their neighbours' counts and shares take in part of that weight."], "values": {"filled_shells": {"V 3d": {"electrons_per_atom": 3.9, "centre_eV": -2.98, "lower_mark_eV": -7.1, "upper_mark_eV": -0.4}, "Mo 4d": {"electrons_per_atom": 5.2, "centre_eV": -3.9, "lower_mark_eV": null, "upper_mark_eV": -0.8}, "C 2p": {"electrons_per_atom": 3.3, "centre_eV": -4.96, "lower_mark_eV": -6.6, "upper_mark_eV": -3.1}, "As 4s": {"electrons_per_atom": 1.6, "centre_eV": -12.1, "lower_mark_eV": -13.9, "upper_mark_eV": -8.1}, "As 4p": {"electrons_per_atom": 3.6, "centre_eV": -4.38, "lower_mark_eV": -7.3, "upper_mark_eV": -1.5}}, "states_at_the_fermi_level_per_eV_per_atom": 0.54, "mean_states_per_eV_per_atom_in_ranges_from_the_fermi_level": {"−1.5 to 0 eV": 0.43, "−0.3 to 0 eV": 0.58, "0 to 0.3 eV": 0.57, "0 to 1.5 eV": 0.95}, "shares_at_the_fermi_level_percent": {"V 3d": 64, "Mo 4d": 22, "As 4p": 8, "C 2p": 3, "As 4s": 1, "the rest": 3}, "states_at_the_fermi_level_per_eV_per_atom_of_its_element": {"V 3d": 1.04, "Mo 4d": 0.7, "C 2p": 0.069, "As 4s": 0.016, "As 4p": 0.17}}, "structure": {"cell": {"a": 9.438, "b": 5.452, "c": 11.907, "beta": 105.29}, "sites": [["V", "8f", 0.1131, 0.0866, 0.0902], ["V", "8f", 0.2215, 0.0815, 0.4098], ["Mo", "8f", 0.0508, 0.4182, 0.9077], ["C", "4c", 0.25, 0.25, 0], ["C", "8f", 0.0872, 0.2389, 0.5], ["As", "4e", 0, 0.9281, 0.25], ["As", "8f", 0.1727, 0.4108, 0.2505]], "relaxed_in": "r²SCAN", "starting_structure": "a calculated one from the Open Quantum Materials Database"}, "ground_state": {"method": "r²SCAN", "program": "our DFT code", "energy_above_hull_meV_per_atom": 73, "magnetic_order": "none"}, "notes_on_the_results": {"notes": ["Part of Mo 4d lies far down, among the s bands, which pull its lower mark down to −8.8 eV, so that isn't given as a value.", "Within 1.5 eV of the Fermi level the density of states, per eV and atom and averaged over about 0.1 eV, is highest (1.35) at +0.80 eV. Within 1.5 eV of the Fermi level it is lowest (0.33) at −0.60 eV."]}, "run_times": {"this_property": ["Our DFT code, r²SCAN single point with density of states (24 atoms, 192 k-points, 1,176-point k-mesh for the density of states): 2.4 min on 16 vCPUs (Intel Xeon)."]}}